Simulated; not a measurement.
{"formula": "Ti2AlC", "space_group": "P6_3/mmc", "property": "sound speeds, the Debye temperature, and rough estimates of the thermal conductivity", "method": {"name": "Christoffel's equation for sound, starting from the crystal as relaxed in r²SCAN", "program": "VASP 6.6.1", "run_in": "r²SCAN", "by_quantity": ["Debye temperature, longitudinal speed of sound, transverse speed of sound: r²SCAN, from the elastic constants"], "in_general": "The elastic constants, from strained cells in the ground state's own method, give the speeds and the Debye temperature. Cahill's model gives the conductivity of a glass, and Slack's formula a rough one for the crystal, with no scattering calculated and the anharmonicity guessed from Poisson's ratio. In our test on 51 measured crystals, with r²SCAN's elastic constants, Slack's was typically off by a factor of 2.6, either way. The ground state's own program gives the stresses. Our own scripts fit the elastic constants to them, and apply the published formulas."}, "structure": {"cell": {"a": 3.055, "c": 13.707}, "sites": [["Ti", "4f", "1/3", "2/3", 0.5836], ["Al", "2c", "1/3", "2/3", 0.25], ["C", "2a", 0, 0, 0]], "relaxed_in": "r²SCAN", "starting_structure": "a calculated one from the Materials Project"}, "values": {"longitudinal_sound_speed_of_a_polycrystal_in_km/s": 8.8, "shear_sound_speed_of_a_polycrystal_in_km/s": 5.53, "Debye_mean_of_the_sound_speeds_in_km/s": 6.09, "highest_sound_speed_in_any_direction_in_km/s": 8.99, "lowest_sound_speed_in_any_direction_in_km/s": 5.42, "acoustic_impedance_of_a_polycrystal_in_MRayl": 35.6, "Debye_temperature_from_the_elastic_constants_in_K": 755, "least_lattice_thermal_conductivity_at_300_K_by_Cahill's_model_in_W/(m_K)": 1.4, "lattice_thermal_conductivity_at_300_K_by_Slack's_formula_in_W/(m_K)": null}, "notes_on_the_results": {"notes": ["Sound, from the elastic constants by VASP's r²SCAN: in a polycrystal 8.80 km/s lengthwise and 5.53 in shear, from a bulk modulus of 148 GPa, a shear modulus of 124 GPa and a density of 4.04 g/cm³. Its acoustic impedance is 35.6 MRayl.", "The three waves' speeds in km/s are 8.99, 5.67 and 5.42 along a; 8.54, 5.42 and 5.42 along c. Over all directions they range from 5.42 to 8.99.", "Debye temperature: 755 K, from a mean speed of 6.09 km/s, which is over the single crystal's directions and weights the slowest waves most.", "Cahill's model gives 1.40 W/(m K) at 300 K for the conductivity that its lattice would have as a glass, which is roughly the least that it could have.", "In r²SCAN it is a metal, whose electrons carry and scatter heat, so Slack's estimate is left out."]}, "run_times": {"this_calculation": ["The learned potential PET-OMat, finite-difference Hessian to precondition DFT's relaxation, 4 runs (8 atoms): 6 to 7 s each on 4 vCPUs (AMD EPYC), summing to 25 s.", "VASP, r²SCAN relaxation in a fixed cell for the elastic constants, 2 runs (8 atoms, 2,420 k-points): 9.2 min (4 steps) and 9.3 min (3 steps) on 16 vCPUs.", "VASP, r²SCAN relaxation in a fixed cell for the elastic constants, 2 runs (8 atoms, 2,420 k-points, 3 steps): 17 to 33 min each on 32 vCPUs.", "Together these used 32 vCPU-hours."]}}